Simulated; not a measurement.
{"formula": "Zn2TeSe", "space_group": "P-4m2", "property": "spin–orbit splittings at the band edges", "method": {"name": "r²SCAN with spin–orbit coupling", "program": "dft", "known_error": "In our tests on 11 semiconductors with no atom heavier than tellurium, r²SCAN's split-off energies were typically 5% under the measured ones (in Carrier and Wei, arXiv:cond-mat/0403409), while its gaps are usually too narrow, and its spin splittings have had only one test against measurement (Sakano et al., arXiv:1205.3005)."}, "notes": ["The bands, and so the gap, were made self-consistent with spin–orbit coupling, with no atom moved.", "The remaining notes are on the crystal's structure and ground state.", "The gap in r²SCAN+rVV10 is typically 20 to 30% too narrow, by our tests.", "With spin–orbit coupling a gap in r²SCAN+rVV10 is usually too narrow, so it needn't be nearer the real one than the gap without."], "caution": "The crystal's structure or ground state is in some doubt; see the notes after the results.", "structure": {"cell": {"a": 4.152, "c": 5.847}, "sites": [["Zn", "2g", 0, 0.5, 0.2686], ["Te", "1a", 0, 0, 0], ["Se", "1c", 0.5, 0.5, 0.5]], "relaxed_in": "r²SCAN+rVV10", "starting_structure": "a calculated one from the Open Quantum Materials Database"}, "values": {"r²SCAN_gap_without_the_coupling_eV": 1.51, "r²SCAN_gap_with_the_coupling_eV": 1.29, "valence_top_at": "Γ", "conduction_bottom_at": "Γ", "valence_split_off_energy_eV": 0.66, "valence_spin_splitting_meV": 0, "valence_spin_splitting_coefficient_α_eV_Å": "under 0.05", "conduction_spin_splitting_meV": 0, "conduction_spin_splitting_coefficient_α_eV_Å": "under 0.05"}, "measured": ["Measured on ZnSe0.5Te0.5 (alloy, F-43m): band gap 2.3 eV.", "Measured on ZnSe0.5Te0.5 (alloy, F-43m): band gap 2.12 eV."], "ground_state": {"method": "r²SCAN+rVV10", "program": "dft", "energy_above_hull_meV_per_atom": 25, "magnetic_order": "none"}, "notes_on_the_results": {"notes": ["Without the coupling, the valence edge at Γ has three levels within 125 meV. With it, the second pair of levels there lies 111 meV lower than the first, and the third 719 meV lower. That fits one threefold level which the crystal field has split, with a split-off energy of 655 meV, though the levels' orbitals weren't examined.", "Without the coupling, the conduction edge isn't a threefold level that lies clear of the other bands, so it gets no split-off energy.", "Spins at the valence edge: the band's two branches lie within 1 meV of each other. Near Γ they have no splitting that is linear in k, or one with a coefficient under 0.05 eV Å.", "Spins at the conduction edge: the band's two branches lie within 1 meV of each other. Near Γ they have no splitting that is linear in k, or one with a coefficient under 0.05 eV Å.", "The remaining notes are on the crystal's structure and ground state.", "Another structure of this formula, one from Alexandria in space group I-42d, lies 11 meV per atom below the crystal."]}, "run_times": {"this_property": ["r²SCAN single point, 2 runs (4 atoms): 6 s (96 k-points) and 8 s (392 k-points) on 4 vCPUs (AMD EPYC).", "r²SCAN single point with band energies, 2 runs (4 atoms, 96 k-points): 5 s (bands at 3 k-points) and 7 s (bands at 78 k-points) on 4 vCPUs (AMD EPYC).", "r²SCAN+SOC single point with band energies (4 atoms, 96 k-points, with a search for the band edges over many further k-points): 8 s on 16 vCPUs (AMD EPYC).", "Together these used 3.9 vCPU-minutes."]}}